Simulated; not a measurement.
{"formula": "Cu5Al", "space_group": "Amm2", "property": "relaxed structure and formation energy", "method": {"name": "r²SCAN", "program": "dft", "known_error": "On alloys and other crystals with few anions or none in our tests, it missed measured formation enthalpies by 0.05 eV per atom and volumes by 1.5% on average. Its competing phases and elements may have used any of our builds. Put on one zero, their energies agreed within 0.13 meV per atom in nine of ten, but about one magnetic run in fifty ended in another state."}, "notes": ["A learned potential took the relaxation's first steps, and DFT finished it. No distortion of lower symmetry was looked for, except any that an order of spins or orbitals brings, so the crystal may be unstable against one.", "The hull is built from a list of measured and predicted phases of these elements, in the same method. Most of those were relaxed by a learned potential and then loosely by DFT, which in a few left the potential's cell as it was.", "In our tests the cohesive energies of 22 transition metals missed by 0.4 eV per atom on average, and a compound carries its elements' errors in proportion.", "The states at the Fermi level are averaged over about 0.1 eV.", "A label such as Cu1 counts that element's sites, in the structure's order.", "The formation energy is relative to fcc Cu and fcc Al."], "structure": {"cell": {"a": 4.155, "b": 2.641, "c": 13.023}, "sites": [["Cu", "2a", 0, 0, 0], ["Cu", "2a", 0, 0, 0.3306], ["Cu", "2a", 0, 0, 0.6649], ["Cu", "2b", 0.5, 0, 0.2135], ["Cu", "2b", 0.5, 0, 0.5488], ["Al", "2b", 0.5, 0, 0.881]], "relaxed_in": "r²SCAN", "before_relaxation": {"source": "a calculated one from the Alexandria database", "space_group": "Amm2", "cell": {"a": 4.209, "b": 2.666, "c": 13.217}, "sites": [["Cu", "2a", 0, 0, 0], ["Cu", "2a", 0, 0, 0.3318], ["Cu", "2a", 0, 0, 0.6654], ["Cu", "2b", 0.5, 0, 0.2157], ["Cu", "2b", 0.5, 0, 0.5503], ["Al", "2b", 0.5, 0, 0.8824]]}}, "values": {"formation_energy_eV_per_atom": -0.1, "energy_above_hull_meV_per_atom": 37, "cohesive_energy_eV_per_atom": 3.94, "band_gap_eV": 0.0, "states_at_fermi_level_per_eV_per_atom": 0.26, "unenhanced_sommerfeld_coefficient_mJ_per_K2_per_mol_of_atoms": 0.6, "density_g_per_cm3": 8.01, "volume_Å3_per_atom": 11.91, "magnetic_order": "none", "dimensions_of_bonding": 3, "is_polar": true, "nearest_neighbours_Å": {"Cu–Cu": 2.52, "Cu–Al": 2.55}, "neighbours": {"Cu1": "10 Cu at 2.52 to 2.64 Å and 2 Al at 2.59 Å [anticuboctahedron]", "Cu2": "8 Cu at 2.53 to 2.64 Å and 4 Al at 2.55 Å [anticuboctahedron]", "Cu3": "12 Cu at 2.52 to 2.64 Å [anticuboctahedron]", "Cu4": "10 Cu at 2.52 to 2.64 Å and 2 Al at 2.55 Å [anticuboctahedron]", "Cu5": "10 Cu at 2.52 to 2.64 Å and 2 Al at 2.55 Å [anticuboctahedron]", "Al": "10 Cu (8 at 2.55 and 2 at 2.59 Å) and 2 Al at 2.64 Å [anticuboctahedron]"}, "lowest_mixture_of_other_formulas": [{"formula": "Cu10Al3", "space_group": "P6_3/m", "share_of_atoms": 0.722, "formation_energy_eV_per_atom": -0.188, "structure_is_by_analogy": true}, {"formula": "Cu", "share_of_atoms": 0.278}], "energy_above_that_mixture_meV_per_atom": 36}, "notes_on_the_results": {"notes": ["The crystal lies 37 meV per atom above another structure of this formula, one from Alexandria in space group P-62m. That structure has a formation energy of −0.137 eV per atom and 11.8 Å³ per atom, and is listed with 6 atoms in its primitive cell. On its own mesh of k-points, that structure's gap is zero in r²SCAN.", "No lower state came from starting with parallel spins."]}, "run_times": {"relaxation_and_ground_state": ["The learned potential PET-MAD, first guess at the structure, which DFT may not use (6 atoms): 15 s on 4 vCPUs (Intel Xeon).", "r²SCAN single point, 5 runs (6 atoms): from 12 s (120 k-points, spin-polarised) to 41 s (1,260 k-points) on 4 vCPUs (Intel Xeon), summing to 1.9 min.", "r²SCAN relaxation (6 atoms, 560 k-points, 7 steps): 35 s on 4 vCPUs (Intel Xeon).", "r²SCAN relaxation (6 atoms, 1,260 k-points, 4 steps): 18 s on 16 vCPUs (Intel Xeon).", "r²SCAN single point with band energies (6 atoms, 630 k-points, bands at 481 k-points): 22 s on 16 vCPUs (Intel Xeon).", "Together these used 22 vCPU-minutes."]}}